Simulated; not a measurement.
{"formula": "SrSiP2", "space_group": "C2/c", "property": "spin–orbit splittings at the band edges", "method": {"name": "r²SCAN with spin–orbit coupling", "program": "dft", "known_error": "In our tests on 11 semiconductors with no atom heavier than tellurium, r²SCAN's split-off energies were typically 5% under the measured ones (in Carrier and Wei, arXiv:cond-mat/0403409), while its gaps are usually too narrow, and its spin splittings have had only one test against measurement (Sakano et al., arXiv:1205.3005)."}, "notes": ["The bands, and so the gap, were made self-consistent with spin–orbit coupling, with no atom moved.", "The crystal has an inversion, which with time reversal keeps every level twofold, so no band's spins are split.", "Coordinates of k are in the reciprocal axes of the conventional cell.", "The remaining notes are on the crystal's structure and ground state.", "The gap in r²SCAN is typically 20 to 30% too narrow, by our tests."], "structure": {"cell": {"a": 10.334, "b": 10.321, "c": 14.067, "beta": 100.64}, "sites": [["Sr", "8f", 0.027, 0.1792, 0.391], ["Sr", "8f", 0.2078, 0.4475, 0.115], ["Si", "8f", 0.1026, 0.1885, 0.6613], ["Si", "8f", 0.1451, 0.4365, 0.838], ["P", "4e", 0, 0.4273, 0.25], ["P", "4e", 0, 0.9421, 0.25], ["P", "8f", 0.0382, 0.3209, 0.9361], ["P", "8f", 0.1993, 0.0564, 0.5664], ["P", "8f", 0.2425, 0.1908, 0.2477]], "relaxed_in": "r²SCAN", "starting_structure": "a calculated one from the Alexandria database"}, "values": {"r²SCAN_gap_without_the_coupling_eV": 1.15, "r²SCAN_gap_with_the_coupling_eV": 1.15, "valence_top_at": "near k = (0.21, 0.17, −0.08)", "conduction_bottom_at": "Γ", "valence_spin_splitting_meV": 0, "valence_spin_splitting_coefficient_α_eV_Å": 0, "conduction_spin_splitting_meV": 0, "conduction_spin_splitting_coefficient_α_eV_Å": 0}, "ground_state": {"method": "r²SCAN", "program": "dft", "energy_above_hull_meV_per_atom": 0, "magnetic_order": "none"}, "notes_on_the_results": {"notes": ["Without the coupling, neither edge is a threefold level that lies clear of the other bands, so no split-off energy is given."]}, "run_times": {"this_property": ["r²SCAN+SOC single point with band energies (32 atoms, 16 k-points, with a search for the band edges over many further k-points): 34 s on 16 vCPUs (AMD EPYC)."]}}